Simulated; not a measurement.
{"formula": "Ca5Ga3", "space_group": "I4/mcm", "property": "orbital make-up of the electronic states", "method": {"name": "r²SCAN, with Löwdin's projections of the states", "program": "our DFT code", "known_error": "In our tests on 61 crystals, our DFT code and VASP agreed within 0.05 eV on a centre and 1 point on a share nine times in ten, but another choice of orbitals often changes a share by 10 to 60% of itself, and typically moves a centre by 0.1 eV, or by 0.3 for an early metal's d and 0.7 for a metal's p."}, "notes": ["Our DFT code projects the states on free atoms' orbitals, made orthogonal by Löwdin's method, and our own script averages over energy, so counts and shares are approximate."], "caution": "Some of these results are doubtful; see the notes after them.", "values": {"filled_shells": null, "shares_at_the_fermi_level_percent": null}, "structure": {"cell": {"a": 7.914, "c": 14.886}, "sites": [["Ca", "4c", 0, 0, 0], ["Ca", "16l", 0.1789, 0.6789, 0.1436], ["Ga", "4a", 0, 0, 0.25], ["Ga", "8h", 0.391, 0.891, 0]], "relaxed_in": "r²SCAN", "starting_structure": "a calculated one from the Materials Project"}, "ground_state": {"method": "r²SCAN", "program": "our DFT code", "energy_above_hull_meV_per_atom": 6, "magnetic_order": "ferromagnetic", "kind_of_order_is_decided_in_this_method": false}, "notes_on_the_results": {"notes": ["A run for this analysis departs from the ground state's: a moment differs by 0.18 μB. So one of the two isn't converged, or they are in different states. For that reason its figures, which follow, don't count as the crystal's values. Filled states per atom, of the shells that this analysis covers, with their centre, and in brackets their mean energies around the 10% and the 90% mark: Ga 4s, 1.5 electrons at −5.77 eV (−7.41 to −3.09); Ga 4p, 3.3 electrons at −1.19 eV (−3.24 to −0.26). Energies are from the Fermi level, and states are counted down to −17 eV. A shell may have gaps between its marks, and a little weight in a distant band can pull either one far out.", "A run for this analysis departs from the ground state's: a moment differs by 0.18 μB. So one of the two isn't converged, or they are in different states. For that reason its figures, which follow, don't count as the crystal's values. States at the Fermi level, per eV and per atom of each element: Ca 3d 0.352, Ga 4s 0.008 and Ga 4p 0.677. So the states there are 41% Ca 3d, 1% Ga 4s, 47% Ga 4p and 11% in other orbitals. The d shell of Ca is wide enough to take in part of its neighbours' states, so its share can be too high. All the states, of both spins, per eV and atom: 0.536 at the Fermi level. Below it they average 0.733 over 0.3 eV and 0.713 over 1.5 eV, and above it 0.594 and 0.547. Within 1.5 eV of the Fermi level, and averaged over about 0.1 eV, that density is highest (1.24) at −0.35 eV, and stays above half of that from −0.83 to −0.12 eV. It is lowest (0.19) at +1.15 eV.", "The remaining notes are on the crystal's structure and ground state.", "The magnetic order is undecided, since the lowest states are too close to rank with confidence. DFT often gives a metal weak moments that the real one lacks, so this one's may not be real."]}, "run_times": {"this_property": ["Our DFT code, r²SCAN single point with density of states, 8 runs (16 atoms, 10×10×10 k-mesh for the density of states, spin-polarised): from 79 s (5×5×5 k-mesh) to 2.8 min (8×8×8 k-mesh) on 16 vCPUs (AMD EPYC), summing to 16 min.", "Of these, the runs added for the analysis of the shells (methods run: r²SCAN) used 2.1 vCPU-hours.", "Of these, the runs added for the analysis of the Fermi level (methods run: r²SCAN) used 2.2 vCPU-hours.", "A calculation may also rest on runs that weren't added for it."]}}